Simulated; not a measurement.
{"material": "amorphous Si₉₅H₅ at 2.335 g/cm³", "family": "covalent amorphous films", "design": {"base": "Si", "second": "H", "second_percent": 5, "third": null, "third_percent": 0, "fourth": null, "fourth_percent": 0, "packing": 101}, "nominal_atomic_percent": {"H": 5.0, "Si": 95.0}, "method": "One cell of this glass, which learned potentials quenched from the melt and DFT then relaxed. One cell's values scatter about the glass's. Springs hindered gas molecules from forming while it was hot, and where there is Si they also hinder any O from bonding to C or H. The density is an input. So fast a quench leaves far more dangling bonds than a real film has, and the composition may really crystallise or unmix. VASP then calculated the cells in r²SCAN+rVV10 at one k-point, without spin. A cell counts as relaxed if no force is over 0.15 eV/Å. A learned potential proposes how the ions follow a strain or a field, and directions in which it slides are pinned. That can leave one cell's modulus a fifth too high. The moduli are Voigt's averages, an upper bound. Neighbours are counted within 0.4 Å of the sum of their covalent radii but not across four-membered rings, and their means are over the atoms other than hydrogen. The mean bond length averages each kind of bond's median, and leaves out bonds to hydrogen. The formation energy is from the elements' crystals and molecules, whose runs had their own cutoff and k-meshes, with no correction. The electrons' responses are plain r²SCAN's. The spectrum is of independent electrons on a finer mesh, with the empty bands raised by HSE06's shift. The index is at 633 nm, from ε∞ in a finite field, with that spectrum's dispersion. A defect's absorption can pull a cell's index below √ε∞.", "check_against_measurements": {"summary": "Against measurements on deposited films, at their measured densities, this method's mean error, and its root-mean-square error in a change, were: Young's modulus 15% high and 31% (9 cases, and 4 with no value); index 31% high and 76% (10 cases, and 7 with no value); dielectric constant κ 4% low and 23% (13 cases, and 1 with no value). Over amorphous materials of all sorts, they were 1% high and 2% for 50 bond lengths, and 1% high and 13% for 53 coordination numbers. The index did no better than predicting no change. No formation energy or thermal conductivity was compared.", "properties": {"Young's modulus": {"bar": "missed, with an error in a change of 31%, against a bar of 22% and 143% for predicting no change", "least_change_taken_as_resolved": "37%"}, "dielectric constant κ": {"bar": "missed, with an error in a change of 23%, against a bar of 15% and 40% for predicting no change", "least_change_taken_as_resolved": "27%"}, "mean bond length": {"bar": "missed, with an error in a change of 2.7% among films, against a bar of 2% and 22% for predicting no change", "least_change_taken_as_resolved": "4%"}, "mean coordination number": {"bar": "missed, with an error in a change of 13% (15% among films), against a bar of 10% and 69% for predicting no change", "least_change_taken_as_resolved": "17%"}}, "failed": {"refractive index": "an error in a change of 76%, against a bar of 3.5% and 18% for predicting no change"}}, "atoms_in_the_cell": {"H": 6, "Si": 100}, "density_g_per_cm3": 2.335, "youngs_modulus_gpa": 119.575, "mean_coordination": 4.0, "mean_bond_length_angstrom": 2.349, "formation_energy_ev_per_atom": 0.259, "pressure_gpa": 1.554, "bulk_modulus_gpa": 80.106, "shear_modulus_gpa": 47.784, "failures": [], "structure_from_the_learned_potential": {"cubic_cell_side_angstrom": 12.603, "positions_angstrom": {"H": [[3.878, 6.752, 8.049], [8.875, 7.074, 5.964], [9.147, 10.23, 9.692], [4.093, 1.103, 11.127], [5.481, 11.843, 4.836], [11.307, 7.486, 10.332]], "Si": [[11.616, 6.727, 7.39], [4.96, 9.095, 11.316], [12.044, 3.139, 5.803], [9.315, 10.914, 1.082], [9.341, 9.238, 8.603], [1.626, 1.457, 2.36], [6.178, 0.051, 0.759], [0.205, 1.36, 0.484], [3.635, 3.213, 8.863], [5.115, 4.888, 3.76], [0.701, 11.257, 9.655], [2.442, 4.325, 0.816], [4.863, 2.666, 6.971], [6.563, 9.052, 0.328], [1.797, 5.741, 10.389], [7.474, 1.339, 9.913], [10.602, 6.899, 3.511], [9.868, 4.06, 5.444], [3.209, 6.009, 6.933], [3.69, 5.489, 11.777], [1.541, 11.215, 4.691], [1.521, 9.167, 9.055], [6.7, 11.329, 7.643], [3.197, 10.954, 0.029], [9.819, 0.566, 1.331], [11.875, 11.849, 0.389], [2.884, 7.588, 5.264], [10.745, 10.239, 7.059], [5.305, 9.238, 2.335], [1.287, 7.911, 10.986], [5.114, 4.432, 10.252], [4.373, 10.96, 9.91], [2.825, 12.417, 6.19], [7.134, 5.269, 2.54], [7.041, 1.933, 3.602], [10.638, 10.375, 4.651], [0.477, 2.283, 10.967], [7.125, 2.007, 7.63], [12.256, 4.495, 7.729], [1.507, 4.882, 2.936], [9.766, 0.318, 9.976], [7.619, 3.918, 0.582], [8.44, 7.271, 2.565], [11.995, 8.71, 3.676], [8.538, 7.746, 0.257], [6.61, 5.953, 9.279], [7.41, 11.086, 12.176], [3.377, 1.928, 5.266], [3.317, 7.75, 12.16], [4.88, 1.578, 12.296], [2.213, 1.551, 9.613], [6.545, 11.815, 9.985], [3.547, 2.383, 1.417], [12.012, 0.948, 6.635], [10.797, 2.298, 10.539], [4.507, 8.982, 6.14], [7.215, 9.12, 7.868], [7.738, 1.653, 1.442], [3.246, 8.035, 1.875], [12.025, 12.281, 4.655], [5.76, 8.121, 9.399], [8.511, 3.731, 3.605], [1.386, 2.942, 4.301], [10.268, 12.49, 7.714], [6.646, 7.95, 5.991], [0.654, 4.398, 11.872], [10.306, 7.269, 9.241], [10.187, 3.941, 8.977], [10.552, 1.056, 3.474], [8.223, 0.173, 6.668], [12.24, 7.866, 0.046], [11.485, 5.623, 0.238], [4.888, 11.302, 6.112], [8.628, 10.686, 3.438], [10.355, 9.277, 12.322], [1.254, 0.257, 7.925], [4.757, 2.575, 3.433], [5.062, 4.799, 6.108], [8.891, 5.62, 10.013], [10.737, 2.426, 0.314], [2.369, 11.881, 2.653], [11.14, 11.156, 10.909], [1.891, 4.702, 8.336], [9.161, 5.517, 12.295], [3.276, 6.307, 3.375], [3.847, 9.148, 8.425], [1.058, 8.972, 5.244], [2.561, 12.167, 10.769], [8.513, 3.853, 7.267], [1.124, 10.683, 1.082], [4.575, 11.423, 1.919], [0.883, 8.598, 1.888], [0.048, 8.823, 7.293], [10.145, 6.353, 5.665], [6.947, 5.721, 6.99], [7.165, 8.82, 3.811], [11.806, 5.197, 2.506], [6.468, 2.979, 11.385], [10.513, 3.231, 2.514], [8.424, 0.249, 4.358]]}}, "structure_relaxed_by_dft": {"cubic_cell_side_angstrom": 12.603, "positions_angstrom": {"H": [[3.879, 6.739, 8.057], [8.888, 7.09, 5.985], [9.21, 10.194, 9.758], [4.097, 1.17, 11.104], [5.496, 11.836, 4.85], [11.293, 7.493, 10.355]], "Si": [[11.622, 6.731, 7.407], [4.905, 9.105, 11.346], [12.049, 3.137, 5.775], [9.164, 10.87, 1.134], [9.341, 9.232, 8.626], [1.655, 1.447, 2.331], [6.189, 0.073, 0.745], [0.324, 1.394, 0.399], [3.654, 3.236, 8.833], [5.114, 4.881, 3.749], [0.677, 11.287, 9.664], [2.453, 4.354, 0.796], [4.86, 2.639, 6.946], [6.519, 8.966, 0.347], [1.812, 5.762, 10.369], [7.466, 1.358, 9.937], [10.615, 6.898, 3.495], [9.87, 4.076, 5.425], [3.226, 6.003, 6.915], [3.699, 5.526, 11.768], [1.515, 11.196, 4.637], [1.505, 9.202, 9.066], [6.682, 11.353, 7.683], [3.351, 10.982, 12.593], [9.877, 0.431, 1.332], [12.02, 11.908, 0.402], [2.883, 7.594, 5.251], [10.718, 10.233, 7.056], [5.302, 9.233, 2.366], [1.246, 7.917, 10.975], [5.113, 4.444, 10.248], [4.303, 10.974, 9.935], [2.794, 12.38, 6.167], [7.131, 5.262, 2.53], [7.036, 1.934, 3.588], [10.594, 10.362, 4.655], [0.521, 2.338, 10.908], [7.118, 2.028, 7.646], [12.253, 4.489, 7.715], [1.51, 4.879, 2.923], [9.77, 0.314, 9.971], [7.656, 3.91, 0.607], [8.443, 7.261, 2.57], [11.982, 8.738, 3.649], [8.542, 7.751, 0.257], [6.605, 5.961, 9.294], [7.318, 11.018, 12.184], [3.378, 1.888, 5.239], [3.263, 7.767, 12.161], [4.878, 1.593, 12.295], [2.241, 1.579, 9.572], [6.491, 11.84, 10.021], [3.56, 2.417, 1.411], [12.007, 0.952, 6.636], [10.816, 2.288, 10.531], [4.503, 8.98, 6.145], [7.206, 9.141, 7.897], [7.799, 1.627, 1.446], [3.239, 8.04, 1.873], [12.0, 12.268, 4.654], [5.731, 8.13, 9.417], [8.522, 3.729, 3.594], [1.4, 2.93, 4.286], [10.262, 12.49, 7.709], [6.639, 7.935, 6.038], [0.654, 4.432, 11.852], [10.3, 7.255, 9.257], [10.189, 3.93, 8.964], [10.503, 1.015, 3.471], [8.203, 0.18, 6.678], [12.232, 7.874, 0.078], [11.485, 5.625, 0.232], [4.88, 11.291, 6.116], [8.539, 10.662, 3.482], [10.354, 9.324, 12.421], [1.25, 0.266, 7.915], [4.773, 2.549, 3.418], [5.074, 4.781, 6.096], [8.883, 5.602, 10.027], [10.769, 2.315, 0.304], [2.389, 11.856, 2.607], [11.154, 11.187, 10.984], [1.893, 4.71, 8.318], [9.167, 5.525, 12.307], [3.275, 6.301, 3.354], [3.825, 9.145, 8.428], [1.039, 8.953, 5.243], [2.517, 12.234, 10.814], [8.52, 3.861, 7.251], [1.231, 10.66, 0.922], [4.638, 11.439, 1.97], [0.907, 8.64, 1.881], [0.042, 8.834, 7.305], [10.157, 6.374, 5.67], [6.943, 5.719, 6.999], [7.142, 8.778, 3.854], [11.795, 5.17, 2.498], [6.472, 3.012, 11.408], [10.514, 3.19, 2.48], [8.382, 0.247, 4.371]]}}, "run_times": ["melt and quenches on learned NEPs in LAMMPS, and an anneal on PET-MAD-S 1.6, 6 runs (101 to 106 atoms): 2,542 to 4,258 s each on 4 vCPUs (AMD EPYC, Intel Xeon).", "r²SCAN+rVV10 relaxation in VASP, 6 runs (101 to 106 atoms): 169 to 463 s each on 16 vCPUs (AMD EPYC, Intel Xeon).", "r²SCAN response to a field in VASP, 3 runs (101 to 106 atoms): 1,038 to 1,830 s each on 16 vCPUs (AMD EPYC, Intel Xeon).", "r²SCAN+rVV10 force constants in VASP, 3 runs (101 to 106 atoms): 421 to 549 s each on 16 vCPUs (AMD EPYC, Intel Xeon).", "r²SCAN+rVV10 elastic constants in VASP, 6 runs (101 to 106 atoms): 527 to 889 s each on 16 vCPUs (AMD EPYC, Intel Xeon).", "HSE06 levels in VASP, 4 runs (101 to 106 atoms): 64 to 91 s each on 16 vCPUs (AMD EPYC).", "r²SCAN optical spectrum in VASP, 4 runs (101 to 106 atoms): 168 to 372 s each on 16 vCPUs (AMD EPYC, Intel Xeon).", "r²SCAN response to a field in VASP, with no result: 3,116 s on 16 vCPUs (AMD EPYC)."]}